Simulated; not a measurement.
{"formula": "InGaO3", "space_group": "P6_3/mmc", "property": "point defect", "of": {"defect": "In vacancy"}, "method": {"name": "HSE06 supercell at one k-point, with the atoms relaxed from where r²SCAN left them after a search in PBEsol, and corrected for its size, with r²SCAN's changes of energy in a larger supercell of 190 atoms", "program": "VASP 6.6.1, with our DFT code for the band gap and the permittivities, and pydefect 0.10.1 for the correction", "known_error": "This sort of defect wasn't checked systematically, but donors' levels deeper than 0.1 eV were 0.3 eV from measured ones on average, and anion vacancies' 0.5 eV; it binds localised holes less deeply than our study in r²SCAN, by up to 2 eV in the widest gaps; those tests had no larger supercell and no relaxation in the hybrid."}, "notes": ["Charges from +3 to −3 were calculated, in a supercell of 90 atoms whose images lie 10.0 Å apart. There, at one mean-value k-point, away from Γ, VASP relaxed 47 defect structures with PBEsol, and then, with r²SCAN, the best at each charge that the defect held. A relaxation stops, often at its first step in the second functional, once it is predicted to gain under 4 meV more in the first or 8 meV in the second, and that gain is counted. One that runs out of steps may have up to 50 meV left. The size correction (after Kumagai and Oba) uses a static permittivity of 9.6 to 16.1 by axis.", "VASP then relaxed the perfect cell and eight of the defect's structures in HSE06, on the same lattice. The perfect cell's atoms hardly moved. The valence-band top is the perfect cell's highest level, moved by r²SCAN's step from its k-point to the true top, and the gap of 3.3 eV is HSE06's by our DFT code.", "The remaining notes are on the crystal's structure and ground state.", "The gap of an oxide of Zn, Cd, In or tetravalent Sn in r²SCAN is often half the real one."], "caution": "Some of these results are doubtful; see the notes after them.", "structure": {"cell": {"a": 3.321, "c": 12.045}, "sites": [["In", "2a", 0, 0, 0], ["Ga", "2c", "1/3", "2/3", 0.25], ["O", "2b", 0, 0, 0.25], ["O", "4f", "1/3", "2/3", 0.0875]], "relaxed_in": "r²SCAN", "starting_structure": "a measured one from the Crystallography Open Database"}, "values": {"stable_charges": null, "transition_levels": null}, "ground_state": {"method": "r²SCAN", "program": "our DFT code", "energy_above_hull_meV_per_atom": 0, "magnetic_order": "none"}, "notes_on_the_results": {"notes": ["With r²SCAN, VASP also relaxed the states that are stable or nearly so in a larger supercell, of 190 atoms whose images lie 13.8 Å apart, and corrected them likewise. That changed their energies by +0.04 eV at +2, +0.08 eV at +1, +0.07 eV at 0, −0.04 eV at −2 and −0.16 eV at −3. HSE06 wasn't run in that cell, and its energies at those charges are given the same changes. A still larger cell might move a level by up to as much again, either way.", "Its levels in HSE06 aren't settled, since not every run finished soundly.", "Counting from the valence-band top, the study from r²SCAN's energies, in the same gap, has (+2/+1) at 1.01 eV; (+1/−2) unsettled at 1.56 eV; (−2/−3) at 2.05 eV. That study's energy at a charge of −2 isn't plain r²SCAN's, whose self-interaction tends to spread a carrier. The trapped hole's energy is taken from its orbital, as calculated in the same structure without that carrier. Not all of that study's levels are settled.", "These further numbers aren't settled. By HSE06's own states, at +3, +2, +1, 0, −1, −2 and −3, (+2/+1) lies 1.17 eV above the valence-band top, the metastable (−2/−3) lies 1.61 eV below the conduction-band bottom and (+1/−3) lies 1.57 eV below the conduction-band bottom."]}, "run_times": {"this_property": ["Our DFT code, r²SCAN single point (10 atoms, 98 k-points): 6 s on 4 vCPUs (Intel Xeon Platinum 8259CL).", "Our DFT code, HSE06 single point with band energies (10 atoms, 98 k-points, bands at 5 k-points): 22 s on 16 vCPUs (AMD EPYC).", "Our DFT code, r²SCAN single point with band energies (10 atoms, 243 k-points, bands at 4 k-points): 4 s on 4 vCPUs (AMD EPYC 9R05).", "Our DFT code, r²SCAN DFPT Γ-point phonons, permittivity and Born charges with their ground state (10 atoms, 192 k-points, further k-points of its own for the field's response): 4 s on one H100 GPU.", "pydefect, finite-size charge corrections, 76 runs: 1 to 6 s each on 4 vCPUs (AMD EPYC), summing to 3.1 min.", "Its runs, timed or not, include those on the perfect crystal, and the semilocal search for the defect's structures."]}}